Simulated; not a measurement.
{"formula": "Cs3In3(PO4)4", "space_group": "C2/c", "property": "effective masses", "method": {"name": "r²SCAN without spin–orbit coupling or phonons, as the bare bands' conductivity masses, averaged over each edge's carriers at 300 K", "program": "The DFT code and BoltzTraP2 26.3.1", "known_error": "We have no test on bands as narrow as its holes', whose masses depend strongly on the functional, and whose real carriers often hop as small polarons, while in our tests the electrons' masses of 12 semiconductors were 8% off HSE06's."}, "notes": ["A carrier's mass is the harmonic mean over directions.", "The distance to the next band is the least at one k-point, among the states within 0.1 eV of the edge.", "A density-of-states mass gives the effective density of states at 300 K, and can lie under the conductivity mass where a band isn't parabolic.", "Values are capped at 50 mₑ. A heavier mass is only rough, and the interpolation's noise can make it far too light.", "Coordinates of k are in the reciprocal axes of the conventional cell.", "The remaining notes are on the crystal's structure and ground state.", "The gap in r²SCAN is typically 20 to 30% too narrow, by our tests."], "values": {"electron_mass_mₑ": 0.52, "electron_masses_by_direction_mₑ": {"at 16° from the normal to the ab plane": 0.47, "at 16° from a": 0.52, "along b": 0.58}, "electron_density_of_states_mass_mₑ": 0.51, "effective_density_of_conduction_states_at_300_K_per_cm3": 9.1e+18, "conduction_bottom_at": "Γ", "distance_to_the_next_conduction_band_eV": 1.23, "hole_mass_mₑ": "over 50", "hole_masses_by_direction_mₑ": {"at 6° from c": 23, "at 6° from the normal to the bc plane": "over 50", "along b": "over 50"}, "hole_density_of_states_mass_mₑ": 19, "effective_density_of_valence_states_at_300_K_per_cm3": 2.1e+21, "valence_top_at": "zone-boundary point k = (0.5, 0.5, −0.5)", "distance_to_the_next_valence_band_eV": 0.0}, "structure": {"cell": {"a": 16.485, "b": 10.112, "c": 9.997, "beta": 91.5}, "sites": [["Cs", "4c", 0.25, 0.25, 0], ["Cs", "8f", 0.1134, 0.0561, 0.6855], ["In", "4e", 0, 0.5842, 0.25], ["In", "8f", 0.1465, 0.3187, 0.3312], ["P", "8f", 0.0108, 0.2855, 0.0613], ["P", "8f", 0.1993, 0.4153, 0.6447], ["O", "8f", 0.0293, 0.4174, 0.3857], ["O", "8f", 0.0379, 0.2927, 0.916], ["O", "8f", 0.0598, 0.185, 0.4263], ["O", "8f", 0.085, 0.2488, 0.1485], ["O", "8f", 0.1164, 0.3633, 0.6841], ["O", "8f", 0.208, 0.419, 0.4915], ["O", "8f", 0.2127, 0.4452, 0.2031], ["O", "8f", 0.2337, 0.1738, 0.2939]], "relaxed_in": "r²SCAN", "starting_structure": "a measured one from the Crystallography Open Database"}, "ground_state": {"method": "r²SCAN", "program": "dft", "energy_above_hull_meV_per_atom": 0, "magnetic_order": "none"}, "notes_on_the_results": {"notes": ["Holes, whose edge lies at the zone-boundary point k = (0.5, 0.5, −0.5): 23.2 mₑ at 6° from c, 100 at 6° from the normal to the bc plane and 170 along b, with a harmonic mean of 51. Their density-of-states mass, with all bands and valleys, is 18.9 mₑ. At the edge's own wavevector, the next band lies 0.03 eV lower. Among the states within 0.1 eV of the edge, that vertical distance falls to zero."]}, "run_times": {"this_property": ["r²SCAN single point with band energies, 6 runs (52 atoms, 18 k-points): from 10 s (bands at 1 k-point) to 2.3 min (bands at 320 k-points) on 16 vCPUs (AMD EPYC), summing to 8.0 min.", "BoltzTraP2, band interpolation and Boltzmann transport (52 atoms, 13 bands, 277 irreducible k-points): 5 s on 4 vCPUs (AMD EPYC).", "Together these used 2.1 vCPU-hours."]}}